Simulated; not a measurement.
{"formula": "Ba4In3", "space_group": "R-3m", "property": "orbital make-up of the electronic states", "method": {"name": "r²SCAN, with Löwdin's projections of the states", "program": "our DFT code", "known_error": "In our tests on 61 crystals, our DFT code and VASP agreed within 0.05 eV on a centre and 1 point on a share nine times in ten, but another choice of orbitals often changes a share by 10 to 60% of itself, and typically moves a centre by 0.1 eV, or by 0.3 for an early metal's d and 0.7 for a metal's p."}, "notes": ["Our DFT code projects the states on free atoms' orbitals, made orthogonal by Löwdin's method, and our own script averages over energy, so counts and shares are approximate."], "caution": "Some of these results are doubtful; see the notes after them.", "values": {"filled_shells": null, "shares_at_the_fermi_level_percent": null}, "structure": {"cell": {"a": 6.025, "c": 29.436}, "sites": [["Ba", "6c", 0, 0, 0.1244], ["Ba", "6c", 0, 0, 0.3761], ["In", "3a", 0, 0, 0], ["In", "6c", 0, 0, 0.2524]], "relaxed_in": "r²SCAN", "starting_structure": "a calculated one from the Alexandria database"}, "ground_state": {"method": "r²SCAN", "program": "our DFT code", "energy_above_hull_meV_per_atom": 60, "magnetic_order": "ferrimagnetic"}, "notes_on_the_results": {"notes": ["A run for this analysis departs from the ground state's: a moment differs by 0.38 μB. So one of the two isn't converged, or they are in different states. For that reason its figures, which follow, don't count as the crystal's values. Filled states per atom, of the shells that this analysis covers, with their centre, and in brackets their mean energies around the 10% and the 90% mark: Ba 5p, 6.0 electrons at −14.25 eV (−14.65 to −13.92); In 5s, 1.7 electrons at −4.92 eV (−5.58 to −3.59); In 5p, 2.8 electrons at −0.87 eV (−3.94 to −0.16). Energies are from the Fermi level, and states are counted down to −17 eV. A shell may have gaps between its marks, and a little weight in a distant band can pull either one far out.", "A run for this analysis departs from the ground state's: a moment differs by 0.38 μB. So one of the two isn't converged, or they are in different states. For that reason its figures, which follow, don't count as the crystal's values. States at the Fermi level, per eV and per atom of each element: Ba 5d 0.343, In 5s 0.015 and In 5p 0.622. So the states there are 39% Ba 5d, 1% In 5s, 54% In 5p and 6% in other orbitals. The d shell of Ba is wide enough to take in part of its neighbours' states, so its share can be too high. All the states, of both spins, per eV and atom: 0.497 at the Fermi level. Below it they average 1.034 over 0.3 eV and 0.938 over 1.5 eV, and above it 0.746 and 0.808. Averaged over about 0.1 eV, the curve that gives those means has 0.943 at its own Fermi level, so the figures at the Fermi level depend much on how the states are smeared and sampled. Within 1.5 eV of the Fermi level, and averaged over about 0.1 eV, that density is highest (1.38) at +0.65 eV, and stays above half of that from +0.48 to +0.83 eV. It is lowest (0.46) at +0.95 eV.", "The remaining notes are on the crystal's structure and ground state.", "Only some starts reach its moments, and DFT often gives such a metal moments that the real one lacks, so this one's may not be real."]}, "run_times": {"this_property": ["Our DFT code, r²SCAN single point with density of states, 8 runs (7 atoms, 13×13×13 k-mesh for the density of states, spin-polarised): from 81 s (7×7×7 k-mesh) to 3.0 min (11×11×11 k-mesh) on 16 vCPUs (AMD EPYC), summing to 16 min.", "Of these, the runs added for the analysis of the shells (methods run: r²SCAN) used 2.2 vCPU-hours.", "Of these, the runs added for the analysis of the Fermi level (methods run: r²SCAN) used 2.1 vCPU-hours.", "A calculation may also rest on runs that weren't added for it."]}}